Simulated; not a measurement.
{"series": "Core levels after adsorption of OHx on bare Si₀.₅Ge₀.₅(100), with buckled dimers (p(2×2))", "what_changes": "the number of H", "about": "These values are gathered from the members' own records, and the series may have further members that aren't given here. A pair of members is compared in the methods that have both. The methods disagree on it if two put it in opposite orders, each by more than any stated margin, and it's otherwise too close to tell if one is within that margin. Signs are counted likewise. A percentage is null where the mean size is within the margin. Agreement between methods doesn't show that they're right.", "quantities": [{"quantity": "O 1s binding energy from the clean face's vacuum level, in eV", "methods_and_checks": ["Plane-wave PAW DFT in VASP 6.6.1, as the difference of total energies with and without a core hole, corrected on a surface for the hole's periodic images. Each functional takes the same structure, which r²SCAN+rVV10 in our DFT code relaxed, mostly from a learned potential's proposal. Each element's binding energies are tied to one measured line, so the functionals' agreement on their size shows little, and it's their changes between members that test them. The runs have a frozen core, and on our test molecules r²SCAN's 2p shifts of Al, Si, P and S were on average 6 to 7% larger than all-electron PySCF's, by up to 0.6 eV, and some metals' were off by as large a share or more. A small shift whose initial- and final-state parts nearly cancel can be off by a larger one. A member with unlike atoms of an element gives the sort that its note names. Unless the quantity names an element, that atom can be of another element from one member to the next, as the one that binds comes first. Outside metals each face has its own zero, its vacuum level, so a change of binding energy between faces includes that of their potentials, and spectra wouldn't show it as it stands. Members can differ in their site and coverage, and their own records have the known errors."], "members": [{"member": "O", "note": "1s of O, bonded to 2 Si of the surface", "r²SCAN": 536.12, "HSE06": 536.0, "PBEsol": 536.09}, {"member": "H2O", "note": "1s of O in H2O, bonded to 2 H, and to Si of the surface", "r²SCAN": 539.9, "HSE06": 539.85, "PBEsol": 539.66}], "agreement": {"margin": 0.1, "all methods": {"on_each_member's_sign": {"agree": 2, "disagree": 0}, "on_each_pair's_order": {"agree": 1, "disagree": 0}}, "HSE06 against r²SCAN": {"on_each_member's_sign": {"agree": 2, "disagree": 0}, "on_each_pair's_order": {"agree": 1, "disagree": 0}, "mean_difference": -0.085, "mean_absolute_difference_as_percent_of_the_mean_size": 0.0, "mean_absolute_difference_in_changes_between_members_as_percent_of_their_mean_size": 1.9}, "PBEsol against r²SCAN": {"on_each_member's_sign": {"agree": 2, "disagree": 0}, "on_each_pair's_order": {"agree": 1, "disagree": 0}, "mean_difference": -0.135, "mean_absolute_difference_as_percent_of_the_mean_size": 0.0, "mean_absolute_difference_in_changes_between_members_as_percent_of_their_mean_size": 5.6}}}, {"quantity": "shift from the substrate's own line, of a surface atom that the species has changed, in eV", "methods_and_checks": ["Plane-wave PAW DFT in VASP 6.6.1, as the difference of total energies with and without a core hole, corrected on a surface for the hole's periodic images. Each functional takes the same structure, which r²SCAN+rVV10 in our DFT code relaxed, mostly from a learned potential's proposal. Each element's binding energies are tied to one measured line, so the functionals' agreement on their size shows little, and it's their changes between members that test them. The runs have a frozen core, and on our test molecules r²SCAN's 2p shifts of Al, Si, P and S were on average 6 to 7% larger than all-electron PySCF's, by up to 0.6 eV, and some metals' were off by as large a share or more. A small shift whose initial- and final-state parts nearly cancel can be off by a larger one. A member with unlike atoms of an element gives the sort that its note names. Unless the quantity names an element, that atom can be of another element from one member to the next, as the one that binds comes first. Outside metals each face has its own zero, its vacuum level, so a change of binding energy between faces includes that of their potentials, and spectra wouldn't show it as it stands. Members can differ in their site and coverage, and their own records have the known errors."], "members": [{"member": "O", "note": "2p3/2 of surface Si bonded to Si and Ge, and to O of the species; its own record has a doubt. Its energy was slow to settle, probably as electrons drifted into a level that the hole pulls down, so every functional's value may include some or all of that transfer.", "HSE06": 1.22, "PBEsol": 0.98}, {"member": "H2O", "note": "2p3/2 of surface Si bonded to 2 Si and Ge, and to O of the species", "r²SCAN": 0.85, "HSE06": 0.91, "PBEsol": 0.77}]}]}